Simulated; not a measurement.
{"formula": "Mn3Fe3Ge2", "space_group": "P-6m2", "property": "relaxed structure and formation energy", "method": {"name": "r²SCAN", "program": "dft", "known_error": "On magnetic metals in our tests, it missed measured formation enthalpies by 0.08 eV per atom and volumes by 2% on average. Its competing phases and elements may have used one too. Put on one zero, their energies agreed within 0.13 meV per atom in nine of ten, but about one magnetic run in fifty ended in another state."}, "notes": ["A learned potential took the relaxation's first steps, and DFT finished it. No distortion of lower symmetry was looked for, except any that an order of spins or orbitals brings, so the crystal may be unstable against one.", "The hull is built from a list of measured and predicted phases of these elements, in the same method. Most of those were relaxed by a learned potential and then loosely by DFT, which in a few left the potential's cell as it was.", "In our tests the cohesive energies of 22 transition metals missed by 0.4 eV per atom on average, and a compound carries its elements' errors in proportion.", "The states at the Fermi level are averaged over about 0.1 eV.", "A label such as Ge1 counts that element's sites, in the structure's order.", "The formation energy is relative to antiferromagnetic δ-Mn (lower in r²SCAN than its usual form), ferromagnetic bcc Fe and diamond Ge.", "Our list of phases has no other structure of this formula, so none was compared.", "The relaxed crystal is itself among the listed phases, one from the Materials Project.", "r²SCAN puts the magnetic metals Cr, Fe and Co too low in energy beside many of their compounds, so one that has been made can seem unstable, most of all where that element is among its competing phases. In our tests, the formation energies of CoSb, Co₂P, Zr₂Co, HfCo₂, FeGe, FeSi and Cr₃Si lay about 0.1 to 0.2 eV per atom above measured ones, but those of Pt's alloys with Cr or Fe (CrPt₃, FePt, FePt₃ and Fe₃Pt) lay about as far below.", "A non-collinear magnetic order, of which none was calculated, may be lower.", "r²SCAN can give a metal moments that are too large, or that the real one lacks, and can choose the wrong order.", "r²SCAN's large moments on Mn made several metals' volumes over 5% too large in our tests."], "caution": "Some of these results are doubtful; see the notes after them.", "values": {"formation_energy_eV_per_atom": -0.035, "energy_above_hull_meV_per_atom": 96, "cohesive_energy_eV_per_atom": 3.96, "band_gap_eV": 0.0, "states_at_fermi_level_per_eV_per_atom": 0.57, "unenhanced_sommerfeld_coefficient_mJ_per_K2_per_mol_of_atoms": 1.33, "density_g_per_cm3": 7.62, "volume_Å3_per_atom": 13.02, "magnetic_order": "ferrimagnetic", "kind_of_order_is_decided_in_this_method": true, "net_moment_μB_per_formula_unit": 10.67, "dimensions_of_bonding": 3, "is_polar": false, "nearest_neighbours_Å": {"Fe–Fe": 2.54, "Mn–Mn": 2.62, "Fe–Ge": 2.63, "Mn–Ge": 2.63}, "neighbours": {"Mn": "4 Mn (2 at 2.62 and 2 at 2.64 Å), 4 Ge (2 at 2.63 and 2 at 2.65 Å) and 4 Fe at 2.64 Å [anticuboctahedron]", "Fe": "4 Fe (2 at 2.54 and 2 at 2.71 Å), 4 Ge (2 at 2.63 and 2 at 2.68 Å) and 4 Mn at 2.64 Å [anticuboctahedron]", "Ge1": "6 Mn at 2.63 Å and 6 Fe at 2.68 Å [anticuboctahedron]", "Ge2": "6 Fe at 2.63 Å and 6 Mn at 2.65 Å [anticuboctahedron]"}, "shortest_distances_of_other_pairs_Å": {"Ge–Ge": 3.73}, "lowest_mixture_of_other_formulas": [{"formula": "Mn5Ge2", "space_group": "Ibam", "share_of_atoms": 0.358, "formation_energy_eV_per_atom": -0.169, "structure_is_from": "the Materials Project"}, {"formula": "MnFeGe", "space_group": "Pnma", "share_of_atoms": 0.358, "formation_energy_eV_per_atom": -0.157, "structure_is_by_analogy": true}, {"formula": "Fe9Ge", "space_group": "C2/m", "share_of_atoms": 0.284, "formation_energy_eV_per_atom": -0.05, "structure_is_by_analogy": true}], "energy_above_that_mixture_meV_per_atom": 96}, "structure": {"cell": {"a": 5.259, "c": 4.348}, "sites": [["Mn", "3j", 0.5005, 0.4995, 0], ["Fe", "3k", 0.8279, 0.1721, 0.5], ["Ge", "1a", 0, 0, 0], ["Ge", "1d", "1/3", "2/3", 0.5]], "relaxed_in": "r²SCAN", "before_relaxation": {"source": "a calculated one from the Alexandria database", "space_group": "P-6m2", "cell": {"a": 5.165, "c": 4.134}, "sites": [["Mn", "3j", 0.5069, 0.4931, 0], ["Fe", "3k", 0.8278, 0.1722, 0.5], ["Ge", "1a", 0, 0, 0], ["Ge", "1d", "1/3", "2/3", 0.5]]}}, "notes_on_the_results": {"notes": ["In its magnetic order, a distortion shifts atoms by up to 0.03 Å, which is averaged out in the structure that is given."]}, "run_times": {"relaxation_and_ground_state": ["The learned potential PET-OMat, first guess at the structure, which DFT may not use (8 atoms): 9 s on 4 vCPUs (Intel Xeon).", "r²SCAN single point, 13 runs (spin-polarised): from 8 s (8 atoms, 150 k-points) to 1.7 min (16 atoms, 288 k-points, light settings) on 4 vCPUs, summing to 8.0 min.", "r²SCAN single point, 6 runs (spin-polarised): from 11 s (8 atoms, 576 k-points, light settings) to 28 s (16 atoms, 288 k-points, light settings) on 16 vCPUs, summing to 1.8 min.", "r²SCAN relaxation, 4 runs (spin-polarised): from 16 s (8 atoms, 441 k-points, 6 steps) to 42 s (8 atoms, 576 k-points, 15 steps) on 16 vCPUs (AMD EPYC), summing to 2.1 min.", "r²SCAN single point with band energies (8 atoms, 864 k-points, bands at 347 k-points, spin-polarised): 36 s on 16 vCPUs (AMD EPYC).", "Together these used 1.7 vCPU-hours."]}}